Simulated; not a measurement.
{"formula": "Mg2PtCu", "space_group": "P4/mmm", "property": "optical response and colour of a metal", "method": {"name": "r²SCAN", "program": "dft", "known_error": "In our tests on 21 metals, its reflectance near 633 nm missed the measured one by 4 percentage points in the median, but by 19 to 28 in copper, TiN and AuAl₂, and in an earlier test by 38 in VN."}, "notes": ["The spectrum is that of independent particles, without local fields or spin–orbit coupling. The free electrons' damping isn't calculated, but taken as 0.1 eV. The transitions between bands are smeared by 0.1 eV, and their lifetimes, which would smooth peaks and dips, are left out.", "A reflectance is a flat surface's at normal incidence, and the colour is that of its mirror reflection in daylight. They and ε are means over polarisations. The film is free-standing and has that mean ε, and the sunlight is AM1.5G. The sphere is far smaller than the wavelength, and a value for a range is a mean over photon energy.", "r²SCAN puts the filled d bands of Cu too high, so any transitions from them begin too low, in a true metal by some tenths of an eV.", "The lowest plasmon is taken as the first energy at which ε₁ rises through zero with an ε₂ under 2, or under 5 if that zero is sharp. The strongest peak of energy loss can lie far higher. Over 8 eV ε₁ often grazes zero, so the plasmon can be many eV wide, and another zero could have counted. Its energy hasn't been tested against measurement."], "structure": {"cell": {"a": 4.51, "c": 3.018}, "sites": [["Mg", "2e", 0, 0.5, 0.5], ["Pt", "1a", 0, 0, 0], ["Cu", "1c", 0.5, 0.5, 0]], "relaxed_in": "r²SCAN", "starting_structure": "a calculated one from the Alexandria database"}, "values": {"unscreened_plasma_energy_of_free_electrons_eV": 7.13, "least_unscreened_plasma_energy_over_polarisations_eV": 5.56, "polarisation_of_plasmon_and_onset": "across c", "lowest_plasmon_eV": 11.56, "interband_onset_eV": null, "reflectance_percent": {"450 nm": 69, "550 nm": 71, "633 nm": 72, "650 nm": 72}, "permittivity_at_633_nm": {"ε1": -14, "ε2": 15}, "interband_ε2": {"0.5 eV": 54, "0.75 eV": 40, "1 eV": 36, "1.25 eV": 30, "1.5 eV": 17, "2 eV": 13, "3 eV": 7.0, "5 eV": 3.8}, "plasmonic_quality_−ε1/ε2_at_633_nm": 0.98, "colour_CIELAB": {"L*": 88, "a*": 0, "b*": 2, "C*": 2}, "sunlight_absorbed_by_an_opaque_piece_percent": 24, "daylight_through_a_10_nm_film_percent": 29, "width_of_hyperbolic_range_eV": 0.0, "absorption_of_a_small_sphere_in_water_um2_per_um3": {"400 to 700 nm": 18, "700 to 1350 nm": 3.1}, "mean_interband_ε2_from_800_to_2500_nm": 34}, "ground_state": {"method": "r²SCAN", "program": "dft", "energy_above_hull_meV_per_atom": 62, "magnetic_order": "none"}, "notes_on_the_results": {"notes": ["The free electrons' plasma energy is 7.13 eV (7.8 across c and 5.6 along c). The plasmon is given for light polarised across c, where the crystal conducts best. That polarisation's ε₁ first rises through zero at 8.30 eV, but with an ε₂ of 2.3 that is too damped to count as a plasmon. With such a loss a zero counts only if its width is under a fifth of its energy, and this one's width is 6.18 eV. The lowest zero that is sharp, or has little loss, is the plasmon at 11.56 eV.", "For light polarised across c, the ε₂ of the transitions between bands is already over 1 at 0.3 eV, the lowest energy that is looked at, so no onset is given. A clear window, in which it stays under 1 just above the plasmon, is looked for only where the plasmon lies under 5 eV.", "At 633 nm, by axis, ε is −19 + 12i across c and −4.8 + 19i along c. Depending on the polarisation, it reflects 79% across c and 58% along c, a contrast of 21 points.", "The absorption of a small sphere of it in water has no strong, clear peak between 0.5 and 5 eV, but rises to 121 μm² per μm³ by 5 eV. The sphere's plasmon needs ε₁ near −3.5 and a small ε₂.", "The remaining notes are on the crystal's structure and ground state.", "The crystal's relaxation began in space group Pmm2 with 4 atoms in the primitive cell, and ended within 0.03 Å of the higher symmetry of space group P4/mmm.", "Another structure of this formula, one built by analogy with a form of Mg₂PtAg, in space group Fm-3m, lies 34 meV per atom below the crystal."]}, "run_times": {"this_property": ["r²SCAN single point with independent-particle optics (4 atoms, 980 k-points, 490-point k-mesh for the optics, 55 bands, k·p interpolation between the k-points): 71 s on 4 vCPUs (Intel Xeon)."]}}